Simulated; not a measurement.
{"formula": "CeO2", "space_group": "Fm-3m", "property": "the electronic and static permittivities, Born charges and optical vibrations at Γ", "method": {"name": "the dielectric response, starting from the crystal as relaxed in r²SCAN", "program": "our DFT code", "run_in": "r²SCAN", "as_run": ["Our DFT code calculated the response to a field and the vibrations at Γ by perturbation theory in r²SCAN, for the relaxed crystal."], "by_quantity": ["birefringence: r²SCAN, of the electrons alone, at long wavelengths; in size", "refractive index: r²SCAN, of the electrons alone, at long wavelengths"], "in_general": "Perturbation theory gives the electronic permittivity and, except in most magnets, the Born charges. Where it can't take the ground state's functional, another stands in. Harmonic vibrations give the ions' part. Against measurements, r²SCAN's electronic permittivity was typically 5% off (HSE06's 2%), at worst 31% high or 66% low, and the top frequency 3%. Across 120 crystals, r²SCAN's static permittivity was typically 4% off below 20, and 21% above. Our DFT code gives the electrons' response and force constants. A repeat uses VASP. Our own scripts take slopes where runs give only forces or Berry phases, impose symmetry and sum rules, find the modes, and apply Gonze and Lee's formulas."}, "notes": ["Our DFT code calculated the response to a field and the vibrations at Γ by perturbation theory in r²SCAN, for the relaxed crystal."], "structure": {"cell": {"a": 5.438}, "sites": [["Ce", "4a", 0, 0, 0], ["O", "8c", 0.25, 0.25, 0.25]], "relaxed_in": "r²SCAN", "starting_structure": "a measured one from the Crystallography Open Database"}, "values": {"electronic_permittivity": 6.93, "static_permittivity": 28.5, "refractive_index": 2.633, "birefringence": 0, "lowest_optical_vibration_at_Γ_in_cm⁻¹": 267, "highest_vibration_at_Γ_without_the_longitudinal_shift_in_cm⁻¹": 435, "highest_vibration_at_Γ_with_the_longitudinal_shift_in_cm⁻¹": 542}, "notes_on_the_results": {"notes": ["Electronic permittivity ε∞, with the ions held: 6.93. Well below the gap and above the vibrations, the mean gives a refractive index of 2.633.", "Born charges in e, as means over directions: Ce +5.73, O −2.86.", "Static permittivity, with the ions free and the cell held: 28.5. The ions' part comes from the vibration at 267 cm⁻¹, whose kinetic energy is 81% O and 19% Ce.", "Optical vibrations at Γ, without the longitudinal shift, in cm⁻¹: 267* (×3), 435 (×3). Those marked * are infrared-active. The lowest one's kinetic energy is 81% O and 19% Ce, and the highest one's 100% O. With the field that a long polar wave brings, the highest frequency in any direction is 542 cm⁻¹, and that vibration's kinetic energy is 81% O and 19% Ce."]}, "run_times": {"this_calculation": ["Our DFT code, r²SCAN DFPT Γ-point phonons, permittivity and Born charges with their ground state (3 atoms, 7×7×7 k-mesh, 8×8×8 k-mesh for the field's response in a reduced basis): 2.2 min on 4 vCPUs (Intel Xeon)."]}}